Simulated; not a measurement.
{"formula": "Cu2MnTe4", "space_group": "Imma", "property": "band gap", "method": {"name": "HSE06, without phonons or spin–orbit coupling", "program": "dft", "known_error": "In our tests HSE06 left no gap in two magnets that are measured to have one of about 1 eV or more."}, "notes": ["The calculation keeps the crystal's symmetry, so it could miss a gap that needs orbitals or charges to order, or atoms to pair.", "The remaining notes are on the crystal's structure and ground state.", "r²SCAN can give a metal moments that are too large, or that the real one lacks, and can choose the wrong order."], "values": {"band_gap_eV": 0.0}, "structure": {"cell": {"a": 7.827, "b": 7.867, "c": 11.243}, "sites": [["Cu", "4a", 0, 0, 0], ["Cu", "4e", 0, 0.25, 0.6197], ["Mn", "4c", 0.25, 0.25, 0.25], ["Te", "8h", 0, 0.0097, 0.245], ["Te", "8i", 0.234, 0.25, 0.0082]], "relaxed_in": "r²SCAN", "starting_structure": "a calculated one from the Alexandria database"}, "ground_state": {"method": "r²SCAN", "program": "dft", "energy_above_hull_meV_per_atom": 61, "band_gap_eV": 0.0, "band_gap_with_spin_orbit_eV": 0.0, "magnetic_order": "ferromagnetic"}, "notes_on_the_results": {"notes": ["Neither spin has a gap at the Fermi level in HSE06."]}, "run_times": {"this_property": ["HSE06 single point with band energies (14 atoms, 48 k-points, bands at 8 k-points, spin-polarised): 3.2 min on 16 vCPUs (Intel Xeon).", "HSE06 single point with band energies (14 atoms, 48 k-points, bands at 8 k-points, spin-polarised): 2.0 min on 32 vCPUs (Intel Xeon).", "PBEsol+U single point, 2 runs (14 atoms, 2×2×2 k-mesh, spin-polarised): 11 to 24 s each on 4 vCPUs (Intel Xeon).", "PBEsol+U search for the lowest filling of the orbitals (14 atoms, 2×2×2 k-mesh, spin-polarised, light settings): 29 s on 4 vCPUs (Intel Xeon).", "Together these used 2.0 vCPU-hours."]}}